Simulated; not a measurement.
{"formula": "Rb3PbNp2O9", "space_group": "P-3m1", "property": "Bader charges", "method": {"name": "r²SCAN+U (U = 1 eV on Np), with Bader's analysis of the density", "program": "our DFT code", "known_error": "In our tests on over 100 crystals, our DFT code's and VASP's mean charges of an element differed by 0.01 e in the median, and by about 0.3 e at most, in perchlorates, where our DFT code's match a calculation with all the electrons."}, "notes": ["A Bader charge is not an oxidation state: in a salt it's usually smaller, and in an alloy it also counts how the atoms share the space.", "Our own script averages the atoms' charges, and gives any maximum of the density on a bond between two like atoms of a non-metal or metalloid to those atoms.", "The values leave out spin–orbit coupling.", "The remaining notes are on the crystal's structure and ground state.", "The ground state's moments on neptunium are the spins alone, without the orbital moments that spin–orbit coupling brings. The real moments on neptunium, and their order, may be quite different, or they may vanish.", "r²SCAN+U can choose the wrong magnetic order, or give one to a crystal that really has none."], "structure": {"cell": {"a": 6.098, "c": 7.494}, "sites": [["Rb", "1a", 0, 0, 0], ["Rb", "2d", "1/3", "2/3", 0.34], ["Pb", "1b", 0, 0, 0.5], ["Np", "2d", "1/3", "2/3", 0.836], ["O", "3e", 0.5, 0, 0], ["O", "6i", 0.1767, 0.8233, 0.6815]], "relaxed_in": "r²SCAN+U (U = 1 eV on Np)", "starting_structure": "a calculated one from the Alexandria database"}, "values": {"mean_charges_e": {"Rb": 0.85, "Pb": 1.82, "Np": 2.8, "O": -1.11}, "mean_basin_volumes_Å3": {"Rb": 22.2, "Pb": 16.6, "Np": 14.1, "O": 14.4}}, "ground_state": {"method": "r²SCAN+U", "program": "our DFT code", "energy_above_hull_meV_per_atom": 43, "magnetic_order": "antiferromagnetic"}, "run_times": {"this_property": ["Our DFT code, r²SCAN+U single point with Bader charges (30 atoms, 72 k-points, spin-polarised): 14 s on 16 vCPUs (AMD EPYC)."]}}